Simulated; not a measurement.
{"formula": "Ca6Bi2AsP", "space_group": "P2_1/c", "property": "point defect", "of": {"defect": "P vacancy"}, "method": {"name": "HSE06 supercell at one k-point, with the atoms held where r²SCAN+rVV10 left them after a search in PBEsol, and corrected for its size", "program": "VASP 6.6.1, with our DFT code for the band gap and the permittivities, and pydefect 0.10.1 for the correction", "known_error": "Seven anion vacancies' levels were 0.5 eV from measured ones on average."}, "notes": ["Charges from +3 to −1 were calculated, in a supercell of 60 atoms whose images lie 10.9 Å apart. There, at one mean-value k-point, away from Γ, VASP relaxed eleven defect structures with PBEsol, and then, with r²SCAN+rVV10, the best at each charge that the defect held. A relaxation stops, often at its first step in the second functional, once it is predicted to gain under 4 meV more in the first or 8 meV in the second, and that gain is counted. One that runs out of steps may have up to 50 meV left. The size correction (after Kumagai and Oba) uses a static permittivity of 17 to 25 by axis.", "A shallow level's depth isn't the hybrid's own, since the model takes its mass and permittivity from the study in r²SCAN.", "The remaining notes are on the crystal's structure and ground state.", "Without spin–orbit coupling, the gap in r²SCAN+rVV10 of a compound of Pb, Bi or Po can be far wider than the real one, as it is in PbTe and Bi₂Te₃.", "With spin–orbit coupling a gap in r²SCAN+rVV10 is usually too narrow, so it needn't be nearer the real one than the gap without."], "caution": "Some of these results are doubtful; see the notes after them.", "structure": {"cell": {"a": 7.514, "b": 7.875, "c": 13.065, "beta": 125.12}, "sites": [["Ca", "4e", 0.1447, 0.0444, 0.2525], ["Ca", "4e", 0.2504, 0.6944, 0.054], ["Ca", "4e", 0.3635, 0.1993, 0.0547], ["Bi", "4e", 0.2678, 0.0653, 0.7499], ["As", "2a", 0, 0, 0], ["P", "2d", 0.5, 0, 0.5]], "relaxed_in": "r²SCAN+rVV10", "starting_structure": "a calculated one from the Alexandria database"}, "values": {"host_band_gap_eV": 1.37, "stable_charges": [2, 1, 0], "transition_levels": [{"charges": "+2/+1", "above_valence_band_eV": 0.49, "below_conduction_band_eV": 0.88}, {"charges": "+1/0", "above_valence_band_eV": 1.37, "below_conduction_band_eV": 0.0, "kind": "shallow donor"}]}, "ground_state": {"method": "r²SCAN+rVV10", "program": "our DFT code", "energy_above_hull_meV_per_atom": 6, "magnetic_order": "none"}, "notes_on_the_results": {"notes": ["VASP then ran HSE06 on five of the defect's structures and on the perfect cell, with the atoms held. Those are the states that were stable in r²SCAN or might become so, and the hybrid hasn't tested any other charge. The valence-band top is the perfect cell's highest level, moved by r²SCAN's step from its k-point to the true top, and the gap of 1.4 eV is HSE06's by our DFT code. These values leave out spin–orbit coupling, which narrows the ground state's gap by 0.28 eV.", "As the Fermi level rises through the gap, the defect's charge goes from +2 to +1, then 0. (+2/+1) lies 0.49 eV above the valence-band top and 0.88 eV below the conduction-band bottom. (+1/0) is shallow: no deeper state of its electron was found, and a hydrogen-like model with a calculated band mass of 0.26 free-electron masses binds it by under 0.01 eV. No negative state was found to be stable in the gap (though the crossing (+1/−1) lies only 0.33 eV inside the conduction band).", "Counting from the valence-band top, the study from r²SCAN+rVV10's energies, in the same gap, has (+2/+1) at 0.54 eV; (+1/0) shallow, under 0.01 eV from the conduction-band bottom by a hydrogen-like model.", "At a charge of +2, with one unpaired electron, its 6 nearest Ca (at first 2.79 to 2.83 Å away) move about 0.05 Å outwards. At a charge of +1, its 6 nearest Ca (at first 2.79 to 2.83 Å away) move by under 0.05 Å on average.", "No search was made for a distortion that traps its electron on the host's atoms, and one so light is taken to stay free."]}, "run_times": {"this_property": ["Our DFT code, r²SCAN single point (20 atoms, 18 k-points): 19 s on 4 vCPUs (AMD EPYC).", "Our DFT code, r²SCAN single point (20 atoms, 72 k-points): 20 s on 16 vCPUs (AMD EPYC).", "Our DFT code, r²SCAN single point with band energies (20 atoms, 18 k-points, bands at 53 k-points): 23 s on 16 vCPUs (AMD EPYC).", "Our DFT code, r²SCAN single point with band energies (20 atoms, 18 k-points, bands at 5 k-points): 26 s on 4 vCPUs (AMD EPYC).", "Our DFT code, HSE06 single point (20 atoms, 24 k-points): 3.4 min on 32 vCPUs (Intel Xeon).", "Our DFT code, r²SCAN single point with band energies (20 atoms, 36 k-points, bands at 4 k-points): 7 s on 16 vCPUs (AMD EPYC).", "Our DFT code, r²SCAN DFPT Γ-point phonons, permittivity and Born charges with their ground state (20 atoms, 36 k-points, further k-points of its own for the field's response): 4.8 min on 16 vCPUs (Intel Xeon).", "pydefect, finite-size charge corrections, 16 runs: 1 to 3 s each on 4 vCPUs, summing to 34 s.", "Its runs, timed or not, include those on the perfect crystal, and the semilocal search for the defect's structures."]}}